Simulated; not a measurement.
{"formula": "Nb2VRu5", "space_group": "Pbam", "property": "Mössbauer parameters", "of": {"nucleus": "99Ru"}, "method": {"name": "r²SCAN", "program": "dft", "known_error": "In our tests its isomer shifts missed 11 measured ones by 0.06 mm/s on average, of a range of 1.9."}, "notes": ["The parameters are for atoms at rest. Velocities are for the γ ray of 89.4 keV. The coupling is eQVzz, for the excited level's tabulated quadrupole moment Q of +231 mb (Stone, IAEA, INDC(NDS)-0833, 2021). A site's number counts its element's sites in the structure's order.", "The isomer shift is against Ru metal, from the density at the nucleus by a straight line that is fitted to the measured shifts of 11 sites. Four of those are complex ions, which we calculated in salts of our own choice. We haven't compared this nucleus's calculated couplings with measured ones.", "Where the asymmetry is near 1, the signs and Vzz's axis say little."], "structure": {"cell": {"a": 5.342, "b": 10.343, "c": 4.228}, "sites": [["Nb", "4g", 0.1521, 0.3583, 0], ["V", "2b", 0, 0, 0.5], ["Ru", "2d", 0, 0.5, 0.5], ["Ru", "4g", 0.171, 0.1052, 0], ["Ru", "4h", 0.1206, 0.7682, 0.5]], "relaxed_in": "r²SCAN", "starting_structure": "a calculated one from the Alexandria database"}, "values": {"sites": {"Ru1": {"isomer_shift_mm_per_s": -0.06, "quadrupole_coupling_mm_per_s": -0.41, "Vzz_1e21_V_per_m2": -5.34, "asymmetry": 0.95, "Vzz_axis": "at 42° to its shortest bond (to V)"}, "Ru2": {"isomer_shift_mm_per_s": -0.01, "quadrupole_coupling_mm_per_s": -0.34, "Vzz_1e21_V_per_m2": -4.33, "asymmetry": 0.75, "Vzz_axis": "towards a neighbouring Ru"}, "Ru3": {"isomer_shift_mm_per_s": -0.02, "quadrupole_coupling_mm_per_s": -0.35, "Vzz_1e21_V_per_m2": -4.58, "asymmetry": 0.59, "Vzz_axis": "towards a neighbouring Ru"}}, "mean_isomer_shift_mm_per_s": -0.02}, "ground_state": {"method": "r²SCAN", "program": "dft", "energy_above_hull_meV_per_atom": 0, "magnetic_order": "none"}, "notes_on_the_results": {"notes": ["By Löwdin's projections, Ru1's d orbitals hold 7.31 electrons, and dxy + dx²−y² − (dxz + dyz)/2 − dz² is −0.05, with z along the axis of Vzz; Ru2's d orbitals hold 7.33 electrons, and dxy + dx²−y² − (dxz + dyz)/2 − dz² is −0.05, with z along the axis of Vzz; Ru3's d orbitals hold 7.29 electrons, and dxy + dx²−y² − (dxz + dyz)/2 − dz² is −0.01, with z along the axis of Vzz. These counts move charge from anions to cations, so they compare only between sites with like neighbours, and to about 0.03 electron. A positive imbalance makes Vzz more positive, but uneven p orbitals, which aren't counted, often outweigh it."]}, "run_times": {"this_property": ["r²SCAN single point with electric field gradients, 2 runs (16 atoms): 14 s (378 k-points) and 26 s (792 k-points) on 16 vCPUs (AMD EPYC).", "r²SCAN single point (16 atoms, 378 k-points): 19 s on 16 vCPUs (AMD EPYC).", "Together these used 16 vCPU-minutes."]}}